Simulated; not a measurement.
{"formula": "Co2MnSb", "space_group": "Fm-3m", "property": "phonon spectrum", "method": {"name": "harmonic phonons by finite displacements in r²SCAN", "program": "The DFT code for the forces and phonopy 4.13 for the interpolation, with our own scripts for the force constants and sums", "known_error": "In our tests on crystals that r²SCAN makes magnetic metals, the highest optical frequency at Γ, without any longitudinal shift, was typically 4% from the measured one and at worst 19% (12 crystals), but it gave a stable ferromagnet (hcp Co) a large imaginary mode in two programs."}, "notes": ["The force constants are from frozen waves at 6 distinct wavevectors, on a superlattice that is at least 11 Å across.", "The electrons are smeared by 0.15 eV, which weakens any anomaly that comes from the Fermi surface.", "The sums over the modes are given whether or not the crystal survives to each temperature, and leave out anharmonicity, thermal expansion, the electrons' part and the spins' part.", "The k-points can move a metal's low modes far: in our tests a denser mesh raised one by half in one metal, and made a large imaginary one real in another.", "An instability that the Fermi surface causes between the calculated wavevectors could be missed, as could a weak one to a uniform strain.", "The Debye temperature is that of a Debye spectrum with the same mean frequency, and can lie far from the usual one, which rests on the sound waves.", "The dispersion's lines are in the reciprocal axes of the conventional cell, and run from Γ up to the wave that doubles the primitive cell. A point with * is interpolated, which is least sure for the lowest branches, and can make a real mode imaginary.", "The values leave out spin–orbit coupling.", "The remaining notes are on the crystal's structure and ground state.", "r²SCAN can give a metal moments that are too large, or that the real one lacks, and can choose the wrong order."], "values": {"has_imaginary_modes": false, "highest_frequency_cm-1": 270, "optical_frequencies_at_gamma_cm-1": [198, 198, 198, 225, 225, 225, 240, 240, 240], "frequencies_at_zone_boundary_cm-1": {"L": [115, 115, 146, 146, 178, 214, 223, 228, 239, 239, 240, 240], "X": [122, 122, 154, 178, 178, 191, 191, 207, 224, 247, 266, 266]}, "dispersion_cm-1": {"(ζ, 0, 0)": {"ζ = 0": [0, 0, 0, 198, 198, 198, 225, 225, 225, 240, 240, 240], "ζ = 1/4*": [49, 49, 74, 183, 183, 194, 222, 237, 237, 237, 237, 251], "ζ = 1/2": [93, 93, 133, 162, 162, 184, 215, 227, 227, 252, 252, 268], "ζ = 3/4*": [119, 119, 157, 159, 159, 195, 210, 210, 210, 262, 262, 265], "ζ = 1": [122, 122, 154, 178, 178, 191, 191, 207, 224, 247, 266, 266]}, "(ζ, ζ, 0)": {"ζ = 0": [0, 0, 0, 198, 198, 198, 225, 225, 225, 240, 240, 240], "ζ = 1/4*": [58, 68, 107, 174, 177, 194, 219, 234, 241, 242, 246, 247], "ζ = 1/2": [91, 122, 144, 172, 185, 200, 206, 217, 230, 246, 251, 255], "ζ = 3/4*": [113, 136, 148, 178, 187, 187, 195, 204, 235, 249, 251, 262], "ζ = 1": [122, 122, 154, 178, 178, 191, 191, 207, 224, 247, 266, 266]}, "(ζ, ζ, ζ)": {"ζ = 0": [0, 0, 0, 198, 198, 198, 225, 225, 225, 240, 240, 240], "ζ = 1/8*": [40, 40, 68, 184, 192, 192, 228, 228, 237, 241, 241, 242], "ζ = 1/4*": [73, 73, 129, 173, 178, 178, 232, 232, 241, 243, 243, 246], "ζ = 3/8*": [100, 100, 159, 159, 165, 193, 227, 236, 236, 242, 242, 244], "ζ = 1/2": [115, 115, 146, 146, 178, 214, 223, 228, 239, 239, 240, 240]}}, "density_of_states": {"bin_width_cm-1": 20, "percent_of_modes": [0, 0, 1, 1, 3, 8, 5, 9, 13, 8, 16, 12, 21, 3]}, "mean_frequency_cm-1": 193, "mean_frequency_by_element_cm-1": {"Co": 202, "Mn": 203, "Sb": 162}, "debye_temperature_of_the_mean_frequency_K": 369, "widest_gap_cm-1": 0, "zero_point_energy_meV_per_atom": 35.8, "vibrational_free_energy_meV_per_atom": {"50 K": 36, "100 K": 33, "200 K": 19, "298 K": -6, "600 K": -125, "1000 K": -343}, "vibrational_entropy_J_per_K_mol_atoms": {"50 K": 1.5, "100 K": 7.6, "200 K": 20.0, "298 K": 28.9, "600 K": 45.6, "1000 K": 58.2}, "isochoric_heat_capacity_J_per_K_mol_atoms": {"50 K": 4.3, "100 K": 13.8, "200 K": 21.1, "298 K": 23.1, "600 K": 24.5, "1000 K": 24.8}, "isochoric_specific_heat_at_298_K_J_per_g_K": 0.314, "mean_on_site_force_constant_N_per_m": {"Co": 150, "Mn": 140, "Sb": 211}, "rms_displacement_along_one_axis_at_298_K_Å": {"Co": 0.066, "Mn": 0.067, "Sb": 0.06}, "rms_displacement_along_one_axis_at_0_K_Å": {"Co": 0.039, "Mn": 0.04, "Sb": 0.031}}, "structure": {"cell": {"a": 5.973}, "sites": [["Co", "8c", 0.25, 0.25, 0.25], ["Mn", "4a", 0, 0, 0], ["Sb", "4b", 0.5, 0.5, 0.5]], "relaxed_in": "r²SCAN", "starting_structure": "a calculated one from the Materials Project"}, "ground_state": {"method": "r²SCAN", "program": "dft", "energy_above_hull_meV_per_atom": 0, "magnetic_order": "ferromagnetic"}, "notes_on_the_results": {"notes": ["The zone's boundary is listed only where a wave doubles the cell. The softest mode there has 69% of its kinetic energy on Sb and 31% on Co, and moves the atoms mostly across the wavevector. Sb moves furthest.", "The spectrum has no gap wider than 6 cm⁻¹.", "The forces are those of its calculated ferromagnetic order at 0 K."]}, "run_times": {"this_property": ["r²SCAN single point (4 atoms, 3,456 k-points, spin-polarised): 19 s on 4 vCPUs (AMD EPYC).", "r²SCAN single point, 11 runs (spin-polarised): from 45 s (4 atoms, 3,456 k-points) to 3.3 min (16 atoms, 864 k-points) on 16 vCPUs (AMD EPYC), summing to 23 min.", "phonopy, phonon spectrum and thermal properties from given force constants (4 atoms): 2 s on 4 vCPUs (AMD EPYC).", "phonopy, phonon density of states from given force constants (4 atoms): 2 s on 4 vCPUs (AMD EPYC).", "phonopy, phonon dispersion from given force constants (4 atoms): 2 s on 4 vCPUs (AMD EPYC).", "Together these used 6.3 vCPU-hours."]}}